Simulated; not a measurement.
{"formula": "AgZn(SeO4)2", "space_group": "C2/m", "property": "a calculation that gave no result", "of": {"calculation": "magnetocrystalline anisotropy", "settings": {"functional": "r2SCAN", "self-consistent": false}}, "method": {"name": "magnetocrystalline anisotropy, for the crystal as relaxed in r²SCAN", "program": "dft"}, "notes": ["The remaining notes are on the crystal's structure and ground state.", "r²SCAN can choose the wrong magnetic order, or give one to a crystal that really has none."], "caution": "The crystal's structure or ground state is in some doubt; see the notes after the results.", "structure": {"cell": {"a": 8.257, "b": 5.569, "c": 6.933, "beta": 92.29}, "sites": [["Ag", "2a", 0, 0, 0], ["Zn", "2c", 0, 0, 0.5], ["Se", "4i", 0.3505, 0, 0.2685], ["O", "4i", 0.2379, 0, 0.4558], ["O", "4i", 0.2524, 0, 0.0556], ["O", "8j", 0.0315, 0.2582, 0.7251]], "relaxed_in": "r²SCAN", "starting_structure": "a calculated one, made by putting other elements into a structure from the Materials Project or the Crystallography Open Database and relaxing it with the learned potential PET-OMat"}, "ground_state": {"method": "r²SCAN", "program": "dft", "energy_above_hull_meV_per_atom": 17, "magnetic_order": "antiferromagnetic"}, "notes_on_the_results": {"notes": ["The anisotropy is not settled, since second variation couldn't be solved, and self-consistent runs alone aren't made for an order of so low a symmetry. The finest k-mesh has 48 points, with a smearing of 0.05 eV.", "The remaining notes are on the crystal's structure and ground state.", "Without a U, the gap in r²SCAN of a compound with moments on an open d shell can be several times too narrow."]}, "run_times": {"this_calculation": ["r²SCAN single point with force-theorem magnetic anisotropy, stopped by an error (24 atoms, 48 k-points, spin-polarised): 56 s on 16 vCPUs (AMD EPYC).", "r²SCAN single point (24 atoms, 48 k-points, spin-polarised): 28 s on 16 vCPUs (AMD EPYC).", "pymatgen, Ewald sums of magnetic dipoles: 1 s on 4 vCPUs (Intel Xeon).", "Together these used 22 vCPU-minutes."]}}